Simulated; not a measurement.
{"formula": "Y3GaS6", "space_group": "Cmc2_1", "property": "Seebeck coefficient against doping and temperature", "of": {"carriers": "electrons"}, "method": {"name": "Boltzmann equation at a constant relaxation time, on r²SCAN's bands with spin–orbit coupling", "program": "The DFT code and BoltzTraP2 26.3.1", "known_error": "In our only tests with gaps over 1 eV in r²SCAN, on three oxides and TiCoSb, whose gaps reach 2.2 eV, it fell short of all 14 measured coefficients, typically by a third. Our checks add no k-points between the lines that a note describes, so a value can occasionally be off by several times what they show, above all where many bands cross near an edge, as in a supercell."}, "notes": ["Each mass is that of one parabolic band with as many electrons and the same conductivity or Seebeck coefficient.", "The values without an axis are for grains of all orientations side by side.", "While one sign of carrier conducts, the coefficient depends on how the relaxation time changes with energy, and not on its length. The second set of values has scattering in proportion to the density of states, which in doped crystals missed measurements by more, nearly always falling short, and sometimes had the wrong sign.", "The highest power factor is sought among the dopings of 10¹⁷ to 10²¹ per cm³ that give the coefficient the carriers' own sign, and leave the Fermi level within 0.5 eV of the gap.", "Doping only moves the Fermi level in the static crystal's bands, which is crude at 10²¹ per cm³. Phonon drag and polarons are left out, and whether the crystal can be so doped or so heated isn't calculated.", "The remaining notes are on the crystal's structure and ground state.", "The gap in r²SCAN is typically 20 to 30% too narrow, by our tests."], "values": {"net_doping_per_cm3": [1e+18, 1e+19, 1e+20, 1e+21], "seebeck_coefficient_microvolt_per_K": {"300 K": [-595, -398, -210, -65], "600 K": [-684, -486, -290, -109], "900 K": [-725, -526, -329, -137]}, "seebeck_coefficient_with_scattering_by_density_of_states_microvolt_per_K": {"300 K": [-509, -314, -146, -33], "600 K": [-621, -424, -232, -74], "900 K": [-677, -479, -284, -106]}, "seebeck_coefficient_by_axis_microvolt_per_K": {"a": {"300 K": [-579, -383, -203, -73], "600 K": [-686, -488, -294, -116], "900 K": [-730, -531, -334, -142]}, "b": {"300 K": [-598, -401, -208, -48], "600 K": [-669, -471, -274, -86], "900 K": [-706, -507, -309, -115]}, "c": {"300 K": [-620, -421, -224, -67], "600 K": [-694, -495, -298, -116], "900 K": [-733, -534, -337, -144]}}, "conductivity_over_relaxation_time_1e18_per_ohm_m_s": {"300 K": [0.032, 0.32, 3.1, 25], "600 K": [0.027, 0.27, 2.7, 22], "900 K": [0.023, 0.23, 2.3, 19]}, "conductivity_over_relaxation_time_by_axis_1e18_per_ohm_m_s": {"a": {"300 K": [0.045, 0.45, 4.1, 34], "600 K": [0.036, 0.36, 3.5, 31], "900 K": [0.031, 0.31, 3.1, 27]}, "b": {"300 K": [0.026, 0.26, 2.6, 19], "600 K": [0.021, 0.21, 2.0, 15], "900 K": [0.016, 0.16, 1.6, 12]}, "c": {"300 K": [0.026, 0.26, 2.7, 23], "600 K": [0.024, 0.24, 2.4, 21], "900 K": [0.021, 0.21, 2.1, 19]}}, "fermi_level_above_the_conduction_band_bottom_eV": {"300 K": [-0.11, -0.04, 0.02, 0.15], "600 K": [-0.28, -0.16, -0.04, 0.13], "900 K": [-0.48, -0.3, -0.12, 0.1]}, "conductivity_mass_in_electron_masses": {"300 K": [0.87, 0.87, 0.9, 1.1], "600 K": [1.0, 1.0, 1.1, 1.3], "900 K": [1.2, 1.2, 1.3, 1.5]}, "seebeck_mass_in_electron_masses": {"300 K": [2.2, 2.2, 2.3, 2.2], "600 K": [2.2, 2.2, 2.2, 2.0], "900 K": [2.0, 2.0, 2.0, 1.8]}, "highest_power_factor_over_relaxation_time_1e10_W_per_m_K2_s": {"300 K": 16, "600 K": 32, "900 K": 40}, "doping_at_that_power_factor_per_cm3": {"300 K": 3e+20, "600 K": 4e+20, "900 K": 6e+20}, "seebeck_coefficient_at_that_power_factor_microvolt_per_K": {"300 K": -144, "600 K": -169, "900 K": -181}, "gap_of_these_bands_eV": 2.5}, "structure": {"cell": {"a": 10.694, "b": 13.287, "c": 6.451}, "sites": [["Y", "4a", 0, 0.0984, 0], ["Y", "8b", 0.185, 0.4002, 0.0875], ["Ga", "4a", 0, 0.2996, 0.6251], ["S", "4a", 0, 0.2832, 0.2758], ["S", "4a", 0, 0.459, 0.7691], ["S", "8b", 0.1626, 0.03, 0.2928], ["S", "8b", 0.1647, 0.2331, 0.8025]], "relaxed_in": "r²SCAN", "starting_structure": "a calculated one from the Materials Project"}, "ground_state": {"method": "r²SCAN", "program": "dft", "energy_above_hull_meV_per_atom": 0, "magnetic_order": "none"}, "notes_on_the_results": {"notes": ["The bands have a gap of 2.50 eV, against a gap of 2.50 eV without spin–orbit coupling.", "Within 0.3 eV of their bottom, the conduction bands have minima at the zone-boundary point k = (0, 1, 0) (one valley), at a point near k = (0, 0, 0.4) (2 valleys, 0.02 eV higher) and at the zone-boundary point k = (0, 0, 0.5) (one valley, with one spin, 0.07 eV higher). Here k is in the reciprocal axes of the conventional cell. Valleys with a barrier of under 15 meV between them count as one. Where the coupling parts the spins, a valley that is named for a point may lie beside it. Where two bands cross, the interpolation can make the crossing look like a valley.", "The sums count the calculated bands' states within 1.2 eV of the band edges, with BoltzTraP2's limit on the Fermi function's argument (fd._FD_XMAX) set to 60. For the second set, our script finds the mean squared velocity at each energy in bins of 0.005 meV, on up to eight randomly shifted k-meshes.", "BoltzTraP2 interpolated the bands from 2,756 k-points that symmetry leaves distinct, and misses further points near the edges by about 2 meV. The crystal's lattice planes lie up to 8.3 Å apart, so each k-point near a band edge was put on a line of 16 across the zone, at right angles to those planes. As a check, the sums were repeated with lines of half as many, with other random shifts. That changes the given tables of Seebeck coefficients and conductivities by 1% or less, with a coefficient's size taken as at least 86 μV/K and at most 500."]}, "run_times": {"this_property": ["r²SCAN+SOC single point with band energies, 14 runs (20 atoms, 24 k-points): from 43 s (bands at 24 k-points) to 8.7 min (bands at 228 k-points) on 16 vCPUs, summing to 79 min.", "BoltzTraP2, band interpolation and Boltzmann transport, 2 runs (20 atoms, 38 bands): 34 s (1,300 irreducible k-points) and 84 s (2,756 irreducible k-points) on 4 vCPUs (AMD EPYC).", "BoltzTraP2, band interpolation and search for valleys (20 atoms, 38 bands, 253 irreducible k-points): 2 s on 4 vCPUs (Intel Xeon).", "Together these used 21 vCPU-hours."]}}